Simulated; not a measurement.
{"material": "amorphous Si₂Ta₂O₉ on GaN", "family": "amorphous insulators on GaN and silicon carbide", "design": {"channel": "GaN", "host": "Si", "guest": "Ta", "share": 0.5, "nitrogen": 0}, "what": "one cell of amorphous Si₂Ta₂O₉", "formula": "Ta16O72Si16", "method": "Quenched from the melt with the learned potential PET-MAD, which also gave the vibrations, and relaxed with its cell in r²SCAN (our DFT code). The gap with vibrations is from one snapshot, so its difference from the gap at rest is noisy. A gap is at Γ. It passes over one filled level for every 20 anions, and up to as many empty ones that are spread over fewer than ten atoms. The optical permittivity is from r²SCAN in VASP.", "check_against_measurements": {"summary": "Barriers for holes were compared with 18 photoemission values from three groups, mostly of simple oxides on GaN. A change of insulator within one group's values was 0.63 eV off, against 1.03 eV for predicting no change, but among the metal oxides alone it was hardly better than predicting no change. Barriers for electrons failed the same check (1.6 eV off, no better than no change), and oxynitrides, the interface's own dipole and the other properties are unchecked.", "properties": {"barrier for holes": {"bar": "missed, with an error in a change of 0.63 eV, where 0.5 was allowed and predicting no change gives 1.03", "least_change_taken_as_resolved": "0.65 eV"}}, "failed": {"barrier for electrons": "an error in a change of 1.63 eV, against a bar of 0.50 and 1.60 for predicting no change"}}, "known_limit": "Against 12 measured cases on GaN and SiC, ten of this method's conduction edges were within about 0.8 eV, as often high as low. MgO's was about 3 eV too low, and that of an oxide of Al and Ti 1.5 eV too high. So a change in the barrier for electrons between insulators was no better than predicting none.", "caveats": ["By our own rule, a cell is partly crystallised if its cations' strongest Bragg peak is over half a perfect crystal's. Glassy ones have 0.15 to 0.4 of it, and some lie between.", "The hybrid's gaps of these glasses can miss those of real films by about 2 eV either way. Silica's is 9.9 eV against a measured 8.9 (Afanas'ev and Stesmans, 2000), and MgO's barriers on GaN are 2.3 eV for holes and 0.1 for electrons, against a measured 1.2 and 2.8 (Supardan and colleagues, 2019)."], "quench_ps": 13.8, "partly_crystallised": false, "density_g_cm3": 4.215, "optical_permittivity_zz": 2.763, "gap_ev": {"r2scan": 4.291, "hse06": 5.408, "dielectric_dependent_pbe0": 7.269, "dielectric_dependent_pbe0_with_vibrations": 7.24}, "cations": {"Si": {"anions_around": 4.0, "median_bond_angstrom": 1.622}, "Ta": {"anions_around": 5.188, "median_bond_angstrom": 1.925}}, "largest_force_left_ev_angstrom": 0.05, "structure_from_learned_potential": {"lattice_angstrom": [[12.04, 0.0, 0.0], [0.0, 12.04, 0.0], [0.0, 0.0, 12.04]], "sites_fractional": [["Si", 0.3513, 0.0779, 0.3535], ["O", 0.907, 0.1221, 0.7153], ["O", 0.8243, 0.4119, 0.6436], ["Si", 0.8048, 0.291, 0.9966], ["O", 0.4008, 0.1969, 0.3182], ["O", 0.8734, 0.3687, 0.9029], ["O", 0.4007, 0.0508, 0.0519], ["O", 0.6473, 0.2662, 0.7525], ["O", 0.4851, 0.6591, 0.421], ["O", 0.0006, 0.7577, 0.9404], ["O", 0.2958, 0.022, 0.2429], ["O", 0.9716, 0.0743, 0.9242], ["O", 0.2371, 0.8039, 0.7664], ["O", 0.6045, 0.6834, 0.793], ["Ta", 0.8309, 0.0616, 0.8422], ["Si", 0.0188, 0.8477, 0.5025], ["O", 0.09, 0.2941, 0.9029], ["O", 0.1326, 0.8046, 0.5609], ["Si", 0.2972, 0.7649, 0.8791], ["Ta", 0.6226, 0.7068, 0.3556], ["O", 0.8666, 0.1958, 0.3147], ["Si", 0.5424, 0.8011, 0.1048], ["Ta", 0.1147, 0.127, 0.9531], ["O", 0.1055, 0.4651, 0.5001], ["O", 0.3507, 0.8758, 0.9409], ["O", 0.2104, 0.7076, 0.9654], ["O", 0.6438, 0.5517, 0.332], ["Ta", 0.1192, 0.725, 0.2729], ["O", 0.5201, 0.1145, 0.9016], ["O", 0.776, 0.7185, 0.3952], ["O", 0.0611, 0.5443, 0.9498], ["O", 0.601, 0.4131, 0.504], ["Ta", 0.2895, 0.9339, 0.1172], ["Si", 0.1532, 0.1764, 0.4406], ["O", 0.1834, 0.9999, 0.0176], ["O", 0.2681, 0.1994, 0.9541], ["O", 0.3955, 0.6786, 0.8526], ["O", 0.7435, 0.2372, 0.5187], ["Ta", 0.9942, 0.2406, 0.2227], ["Si", 0.814, 0.2742, 0.4091], ["O", 0.2639, 0.6521, 0.6146], ["Si", 0.6154, 0.9504, 0.7023], ["Ta", 0.6868, 0.3506, 0.6248], ["Ta", 0.4901, 0.9684, 0.9394], ["O", 0.4399, 0.2787, 0.1213], ["O", 0.2541, 0.0859, 0.4453], ["Si", 0.8295, 0.6869, 0.5131], ["O", 0.3984, 0.8262, 0.5281], ["O", 0.5349, 0.5188, 0.9185], ["Ta", 0.0151, 0.4169, 0.8679], ["Ta", 0.9474, 0.7939, 0.8003], ["Si", 0.7052, 0.7153, 0.7132], ["Ta", 0.9681, 0.4477, 0.5621], ["O", 0.3047, 0.3893, 0.2521], ["O", 0.5196, 0.3773, 0.2997], ["O", 0.4525, 0.3178, 0.8801], ["O", 0.0791, 0.1548, 0.3308], ["O", 0.5936, 0.8451, 0.4308], ["O", 0.9097, 0.5799, 0.5057], ["O", 0.2107, 0.2963, 0.4292], ["O", 0.3054, 0.5315, 0.4275], ["O", 0.1371, 0.0975, 0.7846], ["O", 0.2539, 0.7426, 0.3601], ["O", 0.6909, 0.8434, 0.6768], ["O", 0.8424, 0.9075, 0.8614], ["O", 0.6207, 0.4659, 0.7253], ["O", 0.6838, 0.3515, 0.9827], ["Ta", 0.0427, 0.0641, 0.6657], ["O", 0.7784, 0.1664, 0.9472], ["O", 0.6142, 0.7583, 0.2085], ["O", 0.42, 0.8384, 0.145], ["O", 0.8237, 0.6986, 0.7766], ["O", 0.5947, 0.9123, 0.0405], ["O", 0.5433, 0.7112, 0.007], ["O", 0.0254, 0.804, 0.372], ["O", 0.0278, 0.4355, 0.7161], ["O", 0.0174, 0.9154, 0.7321], ["O", 0.0147, 0.9781, 0.5254], ["O", 0.0586, 0.676, 0.1297], ["O", 0.8763, 0.29, 0.1081], ["O", 0.449, 0.0008, 0.3995], ["O", 0.0725, 0.1792, 0.0993], ["Si", 0.4142, 0.3127, 0.2515], ["Ta", 0.5923, 0.3832, 0.8555], ["O", 0.5465, 0.9852, 0.5933], ["O", 0.5248, 0.913, 0.7976], ["O", 0.9243, 0.3378, 0.462], ["O", 0.7249, 0.6547, 0.5939], ["Si", 0.494, 0.9131, 0.4906], ["O", 0.1232, 0.5763, 0.308], ["Si", 0.622, 0.4253, 0.3706], ["Si", 0.172, 0.7347, 0.6689], ["Ta", 0.3388, 0.6815, 0.4741], ["Si", 0.5205, 0.647, 0.8911], ["O", 0.908, 0.7882, 0.5577], ["O", 0.0929, 0.1729, 0.5619], ["O", 0.1907, 0.8322, 0.176], ["O", 0.7359, 0.3605, 0.3415], ["Si", 0.0848, 0.6699, 0.9997], ["O", 0.0576, 0.6927, 0.7293], ["O", 0.6957, 0.0421, 0.7569], ["Ta", 0.1957, 0.4383, 0.3614], ["Ta", 0.4128, 0.2075, 0.9866], ["O", 0.0652, 0.3682, 0.2623]]}, "structure_after_r2scan": {"lattice_angstrom": [[12.239, -0.117, -0.099], [-0.117, 12.291, -0.121], [-0.099, -0.121, 11.78]], "sites_fractional": [["Si", 0.3477, 0.0821, 0.3598], ["O", 0.9055, 0.1107, 0.7095], ["O", 0.8265, 0.4183, 0.6424], ["Si", 0.8115, 0.2948, 0.99], ["O", 0.3997, 0.198, 0.3254], ["O", 0.8816, 0.3662, 0.895], ["O", 0.3983, 0.0491, 0.054], ["O", 0.6508, 0.2707, 0.754], ["O", 0.4878, 0.6553, 0.4433], ["O", 0.01, 0.7576, 0.9367], ["O", 0.2927, 0.0241, 0.2461], ["O", 0.9751, 0.0792, 0.9233], ["O", 0.2366, 0.8033, 0.7666], ["O", 0.6073, 0.6803, 0.7963], ["Ta", 0.8352, 0.0596, 0.8427], ["Si", 0.0207, 0.8428, 0.4988], ["O", 0.0965, 0.2928, 0.9019], ["O", 0.1334, 0.8036, 0.5581], ["Si", 0.3008, 0.7628, 0.8775], ["Ta", 0.6173, 0.7051, 0.3672], ["O", 0.8634, 0.2016, 0.3081], ["Si", 0.5334, 0.7996, 0.1125], ["Ta", 0.1191, 0.1294, 0.9517], ["O", 0.0989, 0.4748, 0.4929], ["O", 0.3506, 0.8735, 0.9437], ["O", 0.2163, 0.7024, 0.9624], ["O", 0.6395, 0.5522, 0.3401], ["Ta", 0.1251, 0.7203, 0.2697], ["O", 0.5257, 0.1076, 0.9109], ["O", 0.7714, 0.7248, 0.3943], ["O", 0.0652, 0.5446, 0.9398], ["O", 0.6022, 0.4102, 0.5061], ["Ta", 0.2861, 0.9348, 0.1176], ["Si", 0.1513, 0.1839, 0.4438], ["O", 0.1832, 0.0035, 0.0177], ["O", 0.2741, 0.1922, 0.9442], ["O", 0.3973, 0.6802, 0.8454], ["O", 0.7461, 0.2431, 0.5143], ["Ta", 0.9947, 0.2442, 0.2209], ["Si", 0.81, 0.2808, 0.401], ["O", 0.2588, 0.6521, 0.6148], ["Si", 0.6141, 0.9457, 0.7092], ["Ta", 0.6916, 0.352, 0.6255], ["Ta", 0.4912, 0.9652, 0.9496], ["O", 0.4371, 0.273, 0.1238], ["O", 0.2507, 0.0972, 0.4495], ["Si", 0.8281, 0.6893, 0.5115], ["O", 0.392, 0.8277, 0.5302], ["O", 0.5305, 0.5195, 0.9172], ["Ta", 0.0229, 0.4118, 0.8634], ["Ta", 0.95, 0.7962, 0.7976], ["Si", 0.7044, 0.7167, 0.7153], ["Ta", 0.9651, 0.4555, 0.5575], ["O", 0.3012, 0.3804, 0.2543], ["O", 0.5139, 0.3794, 0.3011], ["O", 0.4621, 0.3108, 0.882], ["O", 0.0761, 0.1614, 0.3316], ["O", 0.5818, 0.8462, 0.4295], ["O", 0.9035, 0.5839, 0.5028], ["O", 0.2047, 0.3042, 0.4396], ["O", 0.3057, 0.5316, 0.4281], ["O", 0.1353, 0.0949, 0.7818], ["O", 0.2609, 0.7363, 0.3565], ["O", 0.6862, 0.841, 0.6801], ["O", 0.8504, 0.9087, 0.8626], ["O", 0.6271, 0.4661, 0.7279], ["O", 0.6945, 0.3577, 0.9815], ["Ta", 0.0408, 0.0597, 0.6603], ["O", 0.7842, 0.1711, 0.9426], ["O", 0.5986, 0.7483, 0.2168], ["O", 0.4149, 0.842, 0.15], ["O", 0.8237, 0.7041, 0.776], ["O", 0.5917, 0.9086, 0.0545], ["O", 0.5346, 0.7121, 0.0096], ["O", 0.0269, 0.7931, 0.3677], ["O", 0.0313, 0.4282, 0.7088], ["O", 0.0209, 0.913, 0.7281], ["O", 0.0187, 0.9721, 0.5161], ["O", 0.0644, 0.672, 0.1239], ["O", 0.8831, 0.2963, 0.1044], ["O", 0.4399, 0.0046, 0.4092], ["O", 0.0762, 0.1835, 0.0989], ["Si", 0.4103, 0.3096, 0.2552], ["Ta", 0.5953, 0.3867, 0.8587], ["O", 0.5435, 0.9805, 0.6002], ["O", 0.5275, 0.9081, 0.8062], ["O", 0.9189, 0.3492, 0.4522], ["O", 0.7225, 0.659, 0.5906], ["Si", 0.4866, 0.9133, 0.4934], ["O", 0.1334, 0.5734, 0.2985], ["Si", 0.6192, 0.4261, 0.3707], ["Si", 0.1691, 0.7344, 0.6674], ["Ta", 0.3399, 0.6801, 0.4783], ["Si", 0.5182, 0.6459, 0.8903], ["O", 0.9103, 0.7882, 0.5574], ["O", 0.0859, 0.1722, 0.5623], ["O", 0.19, 0.8324, 0.175], ["O", 0.7282, 0.3614, 0.3343], ["Si", 0.0907, 0.6677, 0.9916], ["O", 0.0553, 0.693, 0.7237], ["O", 0.6965, 0.0373, 0.7623], ["Ta", 0.1953, 0.4395, 0.3613], ["Ta", 0.4161, 0.2017, 0.9846], ["O", 0.0662, 0.3698, 0.2618]]}, "run_times": ["r²SCAN and HSE06 on the channel's crystal in our DFT code (4 atoms): 11 s on 16 vCPUs (Intel Xeon).", "melt, quench and vibrations of the glass with PET-MAD, 6 runs (104 atoms): 1,718 to 2,191 s each on 4 vCPUs (AMD EPYC).", "r²SCAN relaxation of the glass in our DFT code, 6 runs (104 atoms): 182 to 539 s each on 16 vCPUs (AMD EPYC, Intel Xeon).", "levels of the glass in our DFT code, once with HSE06 and twice with dielectric-dependent PBE0, 6 runs (104 atoms): 229 to 577 s each on 16 vCPUs (AMD EPYC, Intel Xeon).", "melt and quench of the insulator on the channel with PET-MAD, 10 runs (294 atoms): 767 to 2,152 s each on 16 vCPUs (AMD EPYC, Intel Xeon).", "r²SCAN relaxation of the stack in our DFT code, 10 runs (384 atoms): 377 to 738 s each on 16 vCPUs (AMD EPYC, Intel Xeon)."]}